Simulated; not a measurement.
{"formula": "Fe3(HPO4)4·4H2O", "space_group": "P2_1/c", "property": "relaxed structure and formation energy", "method": {"name": "r²SCAN+U (U = 2.5 eV on Fe)", "program": "dft", "known_error": "On oxides and halides with a U in our tests, it missed measured formation enthalpies by 0.03 eV per atom and volumes by 1% on average. Its competing phases and elements may have used any of our builds. Put on one zero, their energies agreed within 0.13 meV per atom in nine of ten, but about one magnetic run in fifty ended in another state."}, "notes": ["The hull is built from a list of measured and predicted phases of these elements, in the same method. Most of those were relaxed by a learned potential and then loosely by DFT, which in a few left the potential's cell as it was.", "The energies of the metals with a U, and of O₂, F₂ and Cl₂, each have a shift that is fitted to measured formation enthalpies.", "The formation energy leaves out zero-point energy, which matters with so much hydrogen.", "A label such as Fe1 counts that element's sites, in the structure's order.", "The formation energy is relative to Fe's fitted energy, H₂ molecules, black P (measured enthalpies usually start from red P or else from white P, which lies higher) and O₂'s fitted energy.", "Its gap is called direct or indirect in the zone of the magnetic cell, which is twice as large as the crystal's primitive cell and folds its bands.", "In our tests on oxides, the gap in r²SCAN with a U missed measured ones by 0.5 eV on average, and was about as often too wide as too narrow.", "r²SCAN+U can choose the wrong magnetic order, or give one to a crystal that really has none."], "caution": "Some of these results are doubtful; see the notes after them.", "values": {"formation_energy_eV_per_atom": -1.73, "energy_above_hull_meV_per_atom": 5, "band_gap_eV": 1.32, "gap_is_direct": true, "least_direct_gap_eV": 1.32, "density_g_per_cm3": 2.82, "volume_Å3_per_atom": 9.42, "magnetic_order": "antiferromagnetic", "kind_of_order_is_decided_in_this_method": true, "net_moment_μB_per_formula_unit": 0.0, "dimensions_of_bonding": 3, "is_polar": false, "nearest_neighbours_Å": {"H–O": 0.97, "P–O": 1.52, "Fe–O": 1.93}, "neighbours": {"Fe1": "6 O (2 at 2.08, 2 at 2.16 and 2 at 2.24 Å) [FeO₆ octahedron, angles 86 to 94°]", "Fe2": "6 O at 1.93 to 2.06 Å [FeO₆ octahedron, angles 84 to 101°]", "H1, H2, H5 and H6": "1 O at 0.97 to 0.98 Å, facing 1 O at 1.81 to 1.87 Å (O–H···O 150 to 169°)", "H3": "1 O at 0.97 Å, facing 1 O at 2.14 Å (O–H···O 169°)", "H4": "1 O at 1.02 Å, facing 1 O at 1.56 Å (O–H···O 178°)", "P1 and P2": "4 O at 1.52 to 1.60 Å", "O1 and O8": "2 H at 0.97 to 0.98 Å (105 to 109° apart) and 1 Fe at 2.06 to 2.16 Å", "O2, O3, O4, O6, O9 and O10": "1 P at 1.52 to 1.53 Å and 1 Fe at 1.93 to 2.08 Å (P–O–Fe 126 to 158°)", "O5": "1 H at 1.02 Å, 1 P at 1.60 Å and 1 Fe at 2.24 Å (P–O–Fe 127°)", "O7": "1 H at 0.98 Å and 1 P at 1.58 Å"}, "lowest_mixture_of_other_formulas": [{"formula": "Fe(H2PO4)2·2H2O", "space_group": "P2_1/c", "share_of_atoms": 0.538, "formation_energy_eV_per_atom": -1.634, "structure_is_from": "the Materials Project"}, {"formula": "FePO4·H2O", "space_group": "C2/c", "share_of_atoms": 0.462, "formation_energy_eV_per_atom": -1.853, "structure_is_from": "the Materials Project"}], "energy_above_that_mixture_meV_per_atom": 5}, "measured": ["The calculation began from the structure of COD 9000988 (American Mineralogist 71, 222, 1986).", "Measured: volume 9.61 Å³/atom (diffraction)."], "structure": {"cell": {"a": 5.122, "b": 16.539, "c": 9.946, "beta": 119.31}, "sites": [["Fe", "2a", 0, 0, 0], ["Fe", "4e", 0.108, 0.1989, 0.381], ["H", "4e", -0.0131, 0.6161, 0.6712], ["H", "4e", 0.3131, 0.4656, 0.0285], ["H", "4e", 0.13, 0.0482, 0.76], ["H", "4e", 0.4203, 0.5835, 0.4384], ["H", "4e", 0.3198, 0.2042, 0.6915], ["H", "4e", 0.4252, 0.7081, 0.8504], ["P", "4e", 0.2647, 0.6923, 0.5044], ["P", "4e", 0.4656, 0.5745, 0.1841], ["O", "4e", -0.0088, 0.5583, 0.6917], ["O", "4e", 0.0672, 0.7002, 0.5779], ["O", "4e", 0.1273, 0.73, 0.3438], ["O", "4e", 0.212, 0.6356, 0.1236], ["O", "4e", 0.2926, 0.5971, 0.4881], ["O", "4e", 0.3089, 0.0957, 0.3694], ["O", "4e", 0.328, 0.0118, 0.6231], ["O", "4e", 0.375, 0.1857, 0.6154], ["O", "4e", 0.3851, 0.066, 0.1401], ["O", "4e", 0.4223, 0.2256, 0.8909]], "relaxed_in": "r²SCAN+U (U = 2.5 eV on Fe)", "before_relaxation": {"source": "a measured one from the Crystallography Open Database", "space_group": "P2_1/c", "cell": {"a": 5.152, "b": 16.629, "c": 10.091, "beta": 119.9}, "sites": [["Fe", "2a", 0, 0, 0], ["Fe", "4e", 0.1144, 0.2029, 0.3683], ["H", "4e", 0.0105, 0.6067, 0.6464], ["H", "4e", 0.145, 0.5019, 0.0035], ["H", "4e", 0.1652, 0.0619, 0.7923], ["H", "4e", 0.2561, 0.5911, 0.3823], ["H", "4e", 0.309, 0.1948, 0.6852], ["H", "4e", 0.417, 0.7001, 0.8558], ["P", "4e", 0.2516, 0.694, 0.5062], ["P", "4e", 0.4591, 0.5794, 0.1946], ["O", "4e", 0.0041, 0.5568, 0.6941], ["O", "4e", 0.0558, 0.7012, 0.579], ["O", "4e", 0.1147, 0.7352, 0.3507], ["O", "4e", 0.2071, 0.6381, 0.1441], ["O", "4e", 0.2716, 0.5992, 0.4844], ["O", "4e", 0.3007, 0.1061, 0.3417], ["O", "4e", 0.3104, 0.0006, 0.6014], ["O", "4e", 0.364, 0.1769, 0.601], ["O", "4e", 0.4025, 0.0573, 0.1362], ["O", "4e", 0.4293, 0.2228, 0.8872]]}}, "notes_on_the_results": {"notes": ["DFT reaches this structure both by itself and after a learned potential has taken the relaxation's first steps. No distortion of lower symmetry was looked for, except any that an order of spins or orbitals brings, so the crystal may be unstable against one.", "Through its 6 O, Fe1 shares corners with 4 P. Through its 6 O, Fe2 shares corners with 5 P. Through its 4 O, P1 shares corners with 4 Fe. Through its 4 O, P2 shares corners with 3 Fe.", "Occupations of the d shells' natural orbitals, out of 1 for each spin, with U = 2.5 eV on Fe: Fe1, majority 1.00 × 3, 0.99 × 2 and minority 0.99, 0.11, 0.06, 0.03, 0.02; Fe2, majority 1.00 × 2, 0.99 × 3 and minority 0.22, 0.21, 0.10, 0.09, 0.07.", "The electrons with a U may settle in several states, and this is the lowest that a search found in this cell."]}, "run_times": {"relaxation_and_ground_state": ["r²SCAN+U single point, 29 runs: from 10 s (78 atoms, 12 k-points, light settings) to 2.5 min (156 atoms, 32 k-points, spin-polarised) on 16 vCPUs (AMD EPYC), summing to 16 min.", "r²SCAN+U search for the lowest filling of the orbitals, 3 runs (spin-polarised, light settings): from 77 s (156 atoms, 3 k-points) to 2.2 min (78 atoms, 6 k-points) on 16 vCPUs (AMD EPYC), summing to 5.7 min.", "r²SCAN+U relaxation, 2 runs (78 atoms, spin-polarised): 87 s (12 k-points, 15 steps) and 89 s (8 k-points, 17 steps) on 16 vCPUs.", "r²SCAN+U single point with band energies, 2 runs (156 atoms, 32 k-points, spin-polarised): 1.9 min (bands at 5 k-points) and 3.3 min (bands at 36 k-points) on 16 vCPUs (AMD EPYC).", "Together these used 7.9 vCPU-hours."]}}